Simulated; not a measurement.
{"property": "capture of carriers at a defect's level", "host": "wurtzite AlN", "formula": "AlN", "space_group": "P6_3mc", "defect": "an interstitial C", "symbol": "C_i", "level": "(-1/-2)", "method": "Every value is calculated by DFT, and not measured, in our plane-wave PAW DFT code. Each is under its method's name: the screened hybrid HSE06; DD-r²SCAN, which is r²SCAN with a share of 1/ε∞ = 0.236 of unscreened exact exchange; the middle-range hybrid HISS; or plain r²SCAN, whose gap is too narrow. The cell has 160 sites, on r²SCAN's lattice, with one mean-value k-point and smooth cutoffs centred on 480 eV (HSE06 and HISS) and 510 eV (DD-r²SCAN and r²SCAN). Each charge's start came from a search of many sites, shapes and spins in r²SCAN and HSE06. HSE06 relaxed those starts. To find two states that a downhill path joins, one charge's structure is then given the other charge and relaxed. Each method relaxed both states at those spins, and followed each along the line through the minima, with closed shells kept unpolarised. Lower electronic states were searched for at both minima's structures, and not at the other points. The points take a looser SCF tolerance than the default, which moved a test's energy by under 0.2 meV. Where the carrier leaves its orbital on the defect, the difference of the two curves is extended as a straight line. Levels have Kumagai and Oba's correction (Phys. Rev. B 89, 195205), and count from that method's own band edges. The ions beyond the cell are added, as a second vibration that a point charge displaces, to the relaxation energies, Huang–Rhys factors, light, barriers and cross-sections. Cross-sections follow Alkauskas, Yan and Van de Walle (Phys. Rev. B 90, 075202), on each method's anharmonic curves. All take HSE06's electron–phonon coupling with the bands within 26 meV of the edge, uncorrected for the cell's charge, and a point charge's Sommerfeld factor at HSE06's harmonic mean mass. That analysis is by our own code. There is no spin–orbit coupling, dispersion term, vibrational entropy or narrowing of the gap by vibrations.", "lab_check": {"result": "This kind missed most of the marks that were set before it was compared with measurements. Only its levels passed. The figures are HSE06's, mostly for Si, Ge and GaN, and no gate oxide or silicon nitride was checked.", "levels": "Passed in HSE06 and DD-r²SCAN, and missed in the other two. 55 of 57 were found, and missed by 0.13 eV on average (10% of the gap), and by up to 0.67. DD-r²SCAN's missed by 0.13, HISS's by 0.18 and r²SCAN's by 0.28. Differences within a host missed by 0.14 eV, which is 90% of their mean size, though those over 0.2 eV had the right sign in 93% of pairs. The only three in oxides (Ga₂O₃ and ZnO) were all about 0.4 eV too shallow (34 to 71% of their depth). HSE06's gaps of GaN and AlN are 8% too narrow, and the other hybrids' 5 to 16% too wide. Oxides' gaps may be further off.", "relaxation_energies": "Missed. 20 were too large by 0.17 eV on average (53% of the measured mean), as an offset and not a factor, and the other hybrids' were larger still. In GaN about 0.07 eV of that comes from how the measured ones are defined. Changes within a host were good to 28%, and those over 0.1 eV had the right sign in 96% of pairs. Ten phonon energies were 37% too low, largely as they leave out the ions beyond the cell.", "light": "Missed. All 16 energies were too low, by 0.45 eV on average (17%; DD-r²SCAN's missed by 12% and HISS's by 11%) and by up to 1.3 in ZnO, though changes over 0.2 eV within a host all had the right sign. Ten widths in GaN were within 11% on average, but their order was unreliable.", "cross_sections": "Missed badly. 30 of 44 got a value. The 16 that release under three times their relaxation energy were off by a median factor of 10, and by up to 10⁵. The other 14 were off by a median factor of about 6,000, and by up to 10¹⁰ or more, nearly all too low, as were all 7 at attractive centres.", "barriers": "Missed. The cross-sections' own had a value for only 11, which missed by 0.02 eV on average, or as much as their size. Of the 16 classical barriers on the curves, 8 were under 0.1 eV, and the rest were 0.12 to 2.3 eV. So a high barrier or a small cross-section here doesn't show that the real capture is slow."}, "known_error": "A random sample, of 69 levels of 25 defects, was repeated in HSE06 in a cell about twice as large, at one k-point. In gaps over 2 eV the levels moved by 0.3% of the gap on average, the relaxation energies by 1.5% of their mean and the barriers by 5% of theirs. In narrower gaps those were 1.3%, 7% and 27%, the last mostly in a few cases. Cross-sections typically moved under twofold, but at worst by over 10⁵ (in Ge). By the later, fuller set of those repeats, about one in nine distances between the minima, and one in seven Huang–Rhys factors, moved by 10% or more. Searching 26 crossings in all coordinates changed their barriers by about 20% of their mean, and lowered 5 by over 0.1 eV. In a small cell, VASP's HSE06 repeated 172 sums of the two relaxation energies to 0.3% of their mean in the wider gaps, and to 0.5% in the narrower. In one more it ended in another electronic state, and was 55% higher. A barrier that rests on an extended curve is rough. Searching 47 defects again, with three times the random moves, found a state that was over 0.1 eV lower at 5 of their 154 stable charges (3%), all in oxides.", "definitions": "Q is the mass-weighted distance along the straight line from the higher charge's minimum (x = 0) to the lower's (x = 1). A charge's relaxation energy is its energy at the other's structure above its own minimum. Its phonon energy is from the cell's curvature along Q about that minimum, and its Huang–Rhys factor counts the phonons in its relaxation. A barrier on the curves is the least classical energy at which the two states meet, with the carrier at its band's edge. Tunnelling or a crossing off the line can make a real activation energy far lower, and a repulsive centre's field adds to it. Marcus's is (released − λ)²/4λ, for the mean relaxation energy λ, where the two are within twofold. A capture is inverted if it releases more than the final charge's relaxation energy. Light's energies are vertical ones, between the level and that band's edge. They're given where they lie in the gap and both charges keep the carrier on the defect, and don't show that it glows. A width is at half height, for a Gaussian. It takes one vibration along the line for all those in the cell, and so is narrower than they would give wherever soft and stiff ones both take part. A cross-section is for direct capture by many phonons alone, into one final structure, and is the coefficient over √(3kT/m), with the density-of-states mass. It leaves out capture through excited or hydrogen-like states, other vibrations, Auger capture and light, so a real one can be far larger. The carrier is taken to be in its band, though many oxides trap holes by themselves. A host's atom between the sites, with an empty site beside it, has sometimes just swung aside by about 1 Å, with its bonds whole. A small v is a vacancy.", "band_gap_eV": {"HSE06": 5.59, "DD-r²SCAN": 6.65, "HISS": 6.62, "r²SCAN": 4.91}, "level_above_valence_band_eV": {"HSE06": 4.62, "DD-r²SCAN": 5.24, "HISS": 5.22, "r²SCAN": 4.1}, "distance_between_the_minima_u½Å": {"HSE06": 2.13, "DD-r²SCAN": 2.21, "HISS": 2.32, "r²SCAN": 2.07}, "longest_move_of_an_atom_Å": {"HSE06": 0.27, "DD-r²SCAN": 0.29, "HISS": 0.3, "r²SCAN": 0.26}, "part_of_each_relaxation_energy_from_ions_beyond_the_cell_eV": 0.2, "states": [{"charge": -1, "net_spin_μB": 1, "structure_in_HSE06": "One N lies between the sites, with 1 C at 1.41 Å and 3 Al at 1.78 to 1.96 Å. One C lies 0.41 Å from a 4-fold site of N, with 1 N at 1.41 Å and 3 Al at 1.87 to 2.32 Å. Those two atoms are 1.41 Å apart.", "relaxation_energy_eV": {"HSE06": 0.99, "DD-r²SCAN": 1.06, "HISS": 1.11, "r²SCAN": 0.96}, "phonon_energy_meV": {"HSE06": 31, "DD-r²SCAN": 32, "HISS": 32, "r²SCAN": 32}, "Huang_Rhys_factor": {"HSE06": 27.0, "DD-r²SCAN": 29.0, "HISS": 30.0, "r²SCAN": 26.0}}, {"charge": -2, "net_spin_μB": 0, "structure_in_HSE06": "One N lies between the sites, with 1 C at 1.50 Å and 3 Al at 1.72 to 1.89 Å. One C lies 0.47 Å from a 4-fold site of N, with 1 N at 1.50 Å and 3 Al at 1.84 to 1.91 Å. Those two atoms are 1.50 Å apart.", "relaxation_energy_eV": {"HSE06": 1.07, "DD-r²SCAN": 1.14, "HISS": 1.19, "r²SCAN": 1.04}, "phonon_energy_meV": {"HSE06": 57, "DD-r²SCAN": 58, "HISS": 59, "r²SCAN": 57}, "Huang_Rhys_factor": {"HSE06": 17.0, "DD-r²SCAN": 18.0, "HISS": 18.0, "r²SCAN": 17.0}}], "electron_capture": {"reaction": "C_i(-1) + e⁻ → C_i(-2)", "centre": "repulsive", "energy_released_eV": {"HSE06": 0.97, "DD-r²SCAN": 1.4, "HISS": 1.39, "r²SCAN": 0.81}, "barrier_on_the_curves_eV": {"HSE06": 0.0, "DD-r²SCAN": 0.03, "HISS": 0.02, "r²SCAN": 0.02}, "Marcus's_barrier_eV": {"HSE06": 0.0, "DD-r²SCAN": 0.02, "HISS": 0.01, "r²SCAN": 0.01}, "emitted_light_eV": {"DD-r²SCAN": 0.27, "HISS": 0.21}, "absorbed_light_that_frees_the_carrier_eV": {"HSE06": 1.96, "DD-r²SCAN": 2.47, "HISS": 2.51, "r²SCAN": 1.77}, "direct_multiphonon_cross_section_at_300_K_cm²": {"HSE06": 4.3e-17, "DD-r²SCAN": 2.9e-17, "HISS": 3.9e-17, "r²SCAN": 2.3e-17}, "its_range_among_the_hybrids_in_decades": 0.2, "in_HSE06": {"coupling_eV_per_u½Å": 0.032, "coupling_taken_at": "C_i(-2)", "Sommerfeld_factor_at_300_K": 0.0077, "coefficient_at_300_K_cm³_per_s": 9.2e-10, "cross_section_cm²": {"150 K": 1.2e-17, "450 K": 7.2e-17}, "its_activation_energy_near_300_K_eV": 0.04}}, "hole_capture": {"reaction": "C_i(-2) + h⁺ → C_i(-1)", "centre": "attractive", "energy_released_eV": {"HSE06": 4.62, "DD-r²SCAN": 5.24, "HISS": 5.22, "r²SCAN": 4.1}, "barrier_rests_on_an_extended_curve_in": "HSE06, DD-r²SCAN, HISS and r²SCAN", "barrier_on_the_curves_eV": {"HSE06": "over 2.5", "DD-r²SCAN": "over 2.5", "HISS": "over 2.5", "r²SCAN": "over 2.5"}, "Marcus's_barrier_eV": {"HSE06": "over 2.5", "DD-r²SCAN": "over 2.5", "HISS": "over 2.5", "r²SCAN": 2.4}, "emitted_light_eV": {"HSE06": 3.63, "DD-r²SCAN": 4.18, "HISS": 4.11, "r²SCAN": 3.14}, "its_width_at_0_K_eV": {"HSE06": 0.56, "DD-r²SCAN": 0.58, "HISS": 0.58, "r²SCAN": 0.55}, "absorbed_light_that_frees_the_carrier_eV": {"DD-r²SCAN": 6.38, "HISS": 6.41}, "doubts_on_the_cross_section": "In HSE06 the capture releases over three times its relaxation energy, where one vibration gives far too little, and other routes usually take over. An attractive centre often captures much faster through its hydrogen-like states.", "direct_multiphonon_cross_section_at_300_K_cm²": {"HSE06": "under 1e-24", "DD-r²SCAN": "under 1e-24", "HISS": "under 1e-24", "r²SCAN": "under 1e-24"}, "in_HSE06": {"coupling_eV_per_u½Å": 0.08, "coupling_taken_at": "C_i(-1)", "Sommerfeld_factor_at_300_K": 32.0}}, "agreement_between_methods": {"the_level_lies": {"in the gap's upper half": "HSE06, DD-r²SCAN, HISS and r²SCAN"}, "the_lower_barrier_on_the_curves_is": {"the electron's": "HSE06, DD-r²SCAN, HISS and r²SCAN"}, "the_electron's_capture_is": {"not inverted": "HSE06 and r²SCAN", "inverted": "DD-r²SCAN and HISS"}, "the_hole's_capture_is": {"inverted": "HSE06, DD-r²SCAN, HISS and r²SCAN"}, "range_of_λ_among_the_hybrids_as_percent_of_its_mean": 11}, "atoms_in_HSE06": {"orbital_that_takes_the_carrier": "By Löwdin's projections at x = 0.5 and one k-point, which can make like atoms differ, it has 49% on C1 (mostly p) and 18% on N1 (mostly p), and 2% on the half of the atoms that is furthest from the defect.", "bonds_and_near_distances_that_change_most_Å_from_-1_to_-2": ["Al2–C1 2.317 → 1.915", "N1–C1 1.413 → 1.495", "N1–Al5 1.964 → 1.889", "N1–Al2 1.803 → 1.878", "N1–Al1 1.782 → 1.717", "Al6–N2 1.886 → 1.826"], "columns": "atom | place at x = 0, in Å from the defect's middle | move to x = 1, in Å | moments at x = 0 and 1, in μB | Bader charges likewise", "nearest_atoms": ["C1 | -0.33 0.25 -0.57 | 0.18 0.20 0.03 | 0.44 0.00 | -1.22 -1.90", "N1 | 0.33 -0.25 0.57 | -0.07 -0.16 0.05 | 0.17 0.00 | -2.02 -2.01", "Al1 | 0.00 -1.99 0.42 | -0.03 -0.10 0.04 | 0.03 0.00 | 2.49 2.47", "Al2 | 1.65 0.97 0.39 | -0.16 0.01 -0.09 | 0.04 0.00 | 2.49 2.48", "Al3 | -0.07 0.05 -2.42 | 0.01 0.03 0.07 | 0.06 0.00 | 2.45 2.44", "Al4 | -1.81 1.06 0.25 | 0.10 -0.01 -0.01 | 0.04 0.00 | 2.45 2.45", "Al5 | -0.02 -0.01 2.49 | 0.00 -0.04 -0.04 | 0.01 0.00 | 2.50 2.50", "N2 | 1.50 2.72 -0.31 | 0.06 0.11 0.00 | 0.02 0.00 | -2.48 -2.50", "Al6 | 3.05 3.63 0.25 | 0.03 0.03 0.01 | 0.00 0.00 | 2.48 2.48"]}, "curves_in_HSE06": {"columns": "x | Q in u½Å | the cell's energy in eV above its own minimum, of C_i(-1) | of C_i(-2). Brackets mark a point that the curve leaves out, as one charge's electrons are changing their state there or before it, and a dash one that wasn't obtained.", "points": ["-1.77 | -3.77 | 2.611 | (3.980)", "-1.39 | -2.95 | 1.437 | (2.817)", "-1.01 | -2.16 | 0.679 | 2.049", "-0.50 | -1.05 | 0.136 | 1.380", "0.00 | 0.00 | 0.000 | 0.870", "0.25 | 0.53 | 0.034 | 0.591", "0.50 | 1.06 | 0.151 | 0.315", "0.75 | 1.60 | 0.386 | 0.093", "1.00 | 2.13 | 0.790 | 0.000", "1.32 | 2.81 | 1.638 | 0.216", "1.52 | 3.23 | (2.402) | 0.636", "1.73 | 3.69 | – | 1.441", "1.94 | 4.13 | – | 2.648"]}, "repeats": {"HSE06_in_72_sites_at_one_k_point": {"level_above_valence_band_eV": 4.63, "distance_u½Å": 2.76, "relaxation_energies_eV": [1.03, 1.05], "barriers_eV": {"electron": 0.01, "hole": "over 2.5"}, "sum_of_that_cell's_own_two_relaxation_energies_at_those_structures_eV": {"HSE06 in our DFT code": 1.556, "HSE06 in VASP 6.6.1, at 600 eV": 1.553, "the RPA on HSE06's orbitals, in our DFT code, for which one k-point is rough, above all in a narrow gap": 1.6}}, "HSE06_in_320_sites_at_one_k_point": {"level_above_valence_band_eV": 4.63, "distance_u½Å": 2.55, "relaxation_energies_eV": [1.0, 1.08], "barriers_eV": {"electron": 0.01, "hole": "over 2.5"}, "cross_sections_at_300_K_cm²": {"electron": 6.4e-17, "hole": "under 1e-24"}}}, "host_crystal": {"primitive_cell_Å": ["3.1071 0.0000 0.0000", "-1.5536 2.6908 0.0000", "0.0000 0.0000 4.9789"], "supercell_matrix": [[-4, 0, 0], [1, -2, 2], [2, 5, 0]], "nearest_image_Å": 12.4, "means_over_directions_in_r²SCAN": {"optical_permittivity": 4.24, "static_permittivity": 8.23, "mean_longitudinal_optical_phonon_meV": 113}, "masses_of_one_band_and_valley_in_HSE06": {"electron": {"density_of_states": 0.3, "harmonic_mean": 0.3}, "hole": {"density_of_states": 1.6, "harmonic_mean": 0.64}}}, "notes_on_the_results": {"notes_with_values_in_HSE06_unless_they_name_another_method": ["This C_i(-2) lies 0.16 eV above the lowest that was found at that charge, and so is metastable. The level between the two charges' lowest states is at 4.46 eV from the valence band's edge."]}, "run_times": ["HSE06 relaxation and search for lower electronic states in our DFT code, 4 runs (161 atoms): 17 to 29 s each on one H200.", "HSE06 in our DFT code: both charges' relaxations, the points of both curves, and the searches for lower electronic states, 3 runs (73 to 321 atoms): 112 to 317 s each on one H200.", "HSE06 relaxation of the perfect supercell, and band edges in the primitive cell, in our DFT code, 3 runs (72 to 320 atoms): 11 to 24 s each on one H200.", "HSE06 electron–phonon couplings with the band edges in our DFT code, 2 runs (161 to 321 atoms): 85 to 243 s each on one H200.", "DD-r²SCAN in our DFT code: both charges' relaxations, the points of both curves, and the searches for lower electronic states (161 atoms): 126 s on one H200.", "DD-r²SCAN relaxation of the perfect supercell, and band edges in the primitive cell, in our DFT code (160 atoms): 17 s on one H200.", "HISS in our DFT code: both charges' relaxations, the points of both curves, and the searches for lower electronic states (161 atoms): 149 s on one H200.", "HISS relaxation of the perfect supercell, and band edges in the primitive cell, in our DFT code (160 atoms): 34 s on one H200.", "r²SCAN in our DFT code: both charges' relaxations, the points of both curves, and the searches for lower electronic states (161 atoms): 340 s on 32 vCPUs (AMD EPYC).", "r²SCAN relaxation of the perfect supercell, and band edges in the primitive cell, in our DFT code (160 atoms): 12 s on one H200.", "two points in the RPA on HSE06's orbitals in our DFT code, in the small cell, 2 runs (73 atoms): 90 to 117 s each on one H200."]}